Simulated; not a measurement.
{"series": "Zn on C's site in different crystals, at a charge of +1, as a scatterer of heat", "what_changes": "the host, in order of its own conductivity", "about": "These values are gathered from the members' own records, and the series may have further members that aren't given here. A pair of members is compared in the methods that have both. The methods disagree on it if two put it in opposite orders, each by more than any stated margin, and it's otherwise too close to tell if one is within that margin. Signs are counted likewise. A percentage is null where the mean size is within the margin. Agreement between methods doesn't show that they're right.", "quantities": [{"quantity": "the thermal resistivity that 1e20 defects per cm³ add at 300 K, in m K/kW", "methods_and_checks": ["Each value is from VASP's force constants in that method, our T-matrix for one defect, and phono3py's Boltzmann equation, with our own sum over the three lowest branches. HSE06 and PBEsol take part of their force constants from r²SCAN, so the three aren't independent. Scattering by free carriers is left out, and for dopants that give them the measured added resistivity is typically four times r²SCAN's. For other impurities r²SCAN's is typically off by a factor of 1.6, either way. Both missed our pass mark of 1.5. Defects nearly always lower the conductivity, so the tally of signs says little here."], "members": [{"member": "4H-SiC", "note": "It's at 2b (0.3333, 0.6667, 0.4381).", "r²SCAN": 3.84, "HSE06": 3.91, "PBEsol": 4.28}, {"member": "3C-SiC", "r²SCAN": 3.18, "HSE06": 3.25, "PBEsol": 3.59}, {"member": "diamond", "r²SCAN": 1.35, "HSE06": 1.24, "PBEsol": 1.33}], "agreement": {"all methods": {"on_each_member's_sign": {"agree": 3, "disagree": 0}, "on_each_pair's_order": {"agree": 3, "disagree": 0}}, "HSE06 against r²SCAN": {"on_each_member's_sign": {"agree": 3, "disagree": 0}, "on_each_pair's_order": {"agree": 3, "disagree": 0}, "mean_difference": 0.01, "mean_absolute_difference_as_percent_of_the_mean_size": 3.0, "mean_absolute_difference_in_changes_between_members_as_percent_of_their_mean_size": 7.2}, "PBEsol against r²SCAN": {"on_each_member's_sign": {"agree": 3, "disagree": 0}, "on_each_pair's_order": {"agree": 3, "disagree": 0}, "mean_difference": 0.277, "mean_absolute_difference_as_percent_of_the_mean_size": 10.4, "mean_absolute_difference_in_changes_between_members_as_percent_of_their_mean_size": 18.5}}}, {"quantity": "the fall in the conductivity, as a mean over directions, at 300 K with 1e20 defects per cm³, in per cent", "methods_and_checks": ["Each value is from VASP's force constants in that method, our T-matrix for one defect, and phono3py's Boltzmann equation, with our own sum over the three lowest branches. HSE06 and PBEsol take part of their force constants from r²SCAN, so the three aren't independent. Scattering by free carriers is left out, and for dopants that give them the measured added resistivity is typically four times r²SCAN's. For other impurities r²SCAN's is typically off by a factor of 1.6, either way. Both missed our pass mark of 1.5. Defects nearly always lower the conductivity, so the tally of signs says little here."], "members": [{"member": "4H-SiC", "note": "It's at 2b (0.3333, 0.6667, 0.4381).", "r²SCAN": 61.3, "HSE06": 64.0, "PBEsol": 63.9}, {"member": "3C-SiC", "r²SCAN": 60.3, "HSE06": 62.7, "PBEsol": 62.4}, {"member": "diamond", "r²SCAN": 75.2, "HSE06": 75.7, "PBEsol": 74.7}], "agreement": {"margin": 1.0, "all methods": {"on_each_member's_sign": {"agree": 3, "disagree": 0}, "on_each_pair's_order": {"agree": 2, "disagree": 0, "too_close_to_tell": 1}}, "HSE06 against r²SCAN": {"on_each_member's_sign": {"agree": 3, "disagree": 0}, "on_each_pair's_order": {"agree": 2, "disagree": 0, "too_close_to_tell": 1}, "mean_difference": 1.87, "mean_absolute_difference_as_percent_of_the_mean_size": 2.8, "mean_absolute_difference_in_changes_between_members_as_percent_of_their_mean_size": 14.8}, "PBEsol against r²SCAN": {"on_each_member's_sign": {"agree": 3, "disagree": 0}, "on_each_pair's_order": {"agree": 2, "disagree": 0, "too_close_to_tell": 1}, "mean_difference": 1.4, "mean_absolute_difference_as_percent_of_the_mean_size": 2.6, "mean_absolute_difference_in_changes_between_members_as_percent_of_their_mean_size": 20.8}}}, {"quantity": "the guest's mean stiffness against being moved alone, as a change in per cent from that of the atom that it replaces", "methods_and_checks": ["Each value is from VASP's force constants in that method, our T-matrix for one defect, and phono3py's Boltzmann equation, with our own sum over the three lowest branches. HSE06 and PBEsol take part of their force constants from r²SCAN, so the three aren't independent. Scattering by free carriers is left out, and for dopants that give them the measured added resistivity is typically four times r²SCAN's. For other impurities r²SCAN's is typically off by a factor of 1.6, either way. Both missed our pass mark of 1.5."], "members": [{"member": "4H-SiC", "note": "It's at 2b (0.3333, 0.6667, 0.4381).", "r²SCAN": -35.0, "HSE06": -39.0, "PBEsol": -38.0}, {"member": "3C-SiC", "r²SCAN": -36.0, "HSE06": -41.0, "PBEsol": -39.0}, {"member": "diamond", "r²SCAN": -36.0, "HSE06": -39.0, "PBEsol": -34.0}], "agreement": {"margin": 2.0, "all methods": {"on_each_member's_sign": {"agree": 3, "disagree": 0}, "on_each_pair's_order": {"agree": 0, "disagree": 0, "too_close_to_tell": 3}}, "HSE06 against r²SCAN": {"on_each_member's_sign": {"agree": 3, "disagree": 0}, "on_each_pair's_order": {"agree": 0, "disagree": 0, "too_close_to_tell": 3}, "mean_difference": -4.0, "mean_absolute_difference_as_percent_of_the_mean_size": 11.2, "mean_absolute_difference_in_changes_between_members_as_percent_of_their_mean_size": null}, "PBEsol against r²SCAN": {"on_each_member's_sign": {"agree": 3, "disagree": 0}, "on_each_pair's_order": {"agree": 0, "disagree": 0, "too_close_to_tell": 3}, "mean_difference": -1.33, "mean_absolute_difference_as_percent_of_the_mean_size": 7.5, "mean_absolute_difference_in_changes_between_members_as_percent_of_their_mean_size": null}}}]}